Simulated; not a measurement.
{"formula": "YMn4S8", "space_group": "R-3m", "property": "magnetocrystalline anisotropy and orbital moments", "method": {"name": "r²SCAN with spin–orbit coupling, in the projected form, by second variation, summed by tetrahedra, without the spins' canting", "program": "dft", "known_error": "On 20 ferromagnetic metals in our tests, given their measured structures and orders, it had the measured easy direction for 16 and the anisotropy constant within a factor of two for 10, but another order can reverse its sign. r²SCAN has no unique form for spins that can tilt. On 60 random magnets with small cells, in the DFT code but with smearing, older PAW data and coarser k-meshes, the spin–orbit part in its multicollinear form, which we trust less, differed from the projected form's by a median of 21%, and had the other sign for 6."}, "notes": ["The anisotropy field is 2K/M, the magnetic hardness is √(K/μ₀M²), and the bound on the energy product is for a coercivity as large as that field.", "The anisotropy is for 0 K, and includes the dipolar energy. We haven't tested the orbital moments against measurements.", "The remaining notes are on the crystal's structure and ground state.", "Without a U, r²SCAN can turn an insulating sulfide or selenide with moments into a metal, as r²SCAN did GaV₄S₈ in our tests, though most such metals had no gap in HSE06 either.", "r²SCAN can give a metal moments that are too large, or that the real one lacks, and can choose the wrong order."], "caution": "The crystal's structure or ground state is in some doubt; see the notes after the results.", "structure": {"cell": {"a": 7.036, "c": 19.077}, "sites": [["Y", "3a", 0, 0, 0], ["Mn", "3b", 0, 0, 0.5], ["Mn", "9d", 0.5, 0, 0.5], ["S", "6c", 0, 0, 0.234], ["S", "18h", 0.1623, 0.8377, 0.0964]], "relaxed_in": "r²SCAN", "starting_structure": "a calculated one from the Alexandria database"}, "values": {"anisotropy_constant_MJ_per_m3": 0.081, "anisotropy_energy_meV_per_magnetic_atom": 0.034, "easy_axis": "c", "direction_is_clear_of_the_k_point_error": true, "anisotropy_field_T": 0.94, "magnetic_hardness_parameter": 1.48, "bound_on_the_energy_product_kJ_per_m3": 9, "spin_magnetisation_T": 0.22, "orbital_moments_μB": {"spins along c": {"Mn1": 0.004, "Mn2": 0.002}, "spins along a": {"Mn1": 0.004, "Mn2": 0.002}}}, "ground_state": {"method": "r²SCAN", "program": "dft", "energy_above_hull_meV_per_atom": 66, "magnetic_order": "ferrimagnetic", "kind_of_order_is_decided_in_this_method": false}, "notes_on_the_results": {"notes": ["In the calculated order, spins are opposed in all of the Mn1–Mn2 pairs at 3.52 Å and in none of the Mn2–Mn2 pairs at 3.52 Å. An element's sites are numbered as they come in the structure. The real crystal's pattern can be another.", "Spin–orbit coupling is added to the collinear state by second variation. In r²SCAN the spin moments within atomic spheres are Mn1 −4.18, Mn2 3.35, S1 −0.12, S2 −0.11 μB.", "The easy axis is c. Spins at right angles to it, along a, cost 0.0344 meV per magnetic atom more, so K = 0.081 MJ/m³, to within about 0.003 from the k-points and how they are summed.", "In meV per magnetic atom, the energy along a less that along c is made of +0.0239 from spin–orbit coupling in second variation with smearing, +0.0028 from removing the smearing and +0.0077 from the dipolar fields between the atoms (without a sample's shape). Half the change in each element's spin–orbit energy is Y −0.0010, Mn +0.0099, S +0.0150. That splits what two elements cause together equally between them, and would add up to the first part if second order were exact.", "Orbital moments are means over a site's atoms, projected on orthogonalised (Löwdin) atomic orbitals, in second variation, and positive where parallel to the atom's spin.", "The dipolar part is summed over the spin density of the run without spin–orbit coupling. It leaves out each atom's field on itself, taking an atom to be all the points that lie nearest to it. With touching spheres as the atoms, it would be +0.0088 meV per magnetic atom, in place of +0.0077.", "In its projected form, r²SCAN sees the spin density only along the direction that is being tested, so a tilt of the spins away from that direction has no exchange field. Symmetry lets the spins cant when they lie along some of these directions. The projected form leaves out the energy of that canting, which can exceed the whole anisotropy, and reverse its sign.", "The finest k-mesh has 1,568 points. The directions' energies are summed on it by tetrahedra, which have no smearing but converge more slowly with the k-mesh. The density, the spin and orbital moments and the elements' shares have a Gaussian smearing of 0.1 eV. The PAW data and the cutoff, of 528 eV, are the defaults of the DFT code.", "The remaining notes are on the crystal's structure and ground state.", "The magnetic order is undecided, since the lowest states are too close to rank with confidence.", "The Mn ions lie on a symmetry axis and, by a rough count from the net moment, may have their d level partly filled, and no run started from a Jahn–Teller distortion that alternates from ion to ion. So r²SCAN could have missed a gap that needs such a distortion, or an order of the orbitals or charges."]}, "run_times": {"this_property": ["r²SCAN single point (13 atoms, 196 k-points, spin-polarised): 39 s on 4 vCPUs (Intel Xeon).", "NumPy and SciPy, dipolar sum over the spin density: 16 s on 4 vCPUs (Intel Xeon).", "r²SCAN single point with force-theorem magnetic anisotropy, continued from the converged state (13 atoms, 196 k-points, 1,568-point k-mesh for the non-self-consistent bands, spin-polarised): 7.5 min on 4 vCPUs (Intel Xeon).", "Together these used 34 vCPU-minutes."]}}